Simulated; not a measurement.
{"material": "amorphous Co₅₉B₃₅Sc₆", "nominal_atomic_percent": {"B": 35.0, "Co": 59.0, "Sc": 6.0}, "how_its_cells_were_made": "The learned potential PET-OMat-S 1.0 cooled 4 melts of about 100 atoms (starting temperature 2400 to 2600 K) at 65 to 71 K/ps, with its pressure corrected to DFT's, to 45% of their starting temperature, and then to 300 K in a few ps. VASP, in r²SCAN at one k-point, with collinear spin from a ferromagnetic start, then relaxed each glass's atoms and volume at 0 K. So fast a quench leaves more disorder than a real glass has, and the composition may really crystallise or unmix.", "cell": "Number 4 of 4. One cell's values scatter about the glass's.", "atoms_in_the_cell": {"B": 35, "Co": 59, "Sc": 6}, "structure": {"method": "A learned potential's quench, relaxed in r²SCAN by VASP.", "cubic_cell_side_angstrom": 9.798, "positions_angstrom": {"B": [[0.8, 3.23, 5.54], [5.3, 9.45, 7.95], [5.68, 2.2, 3.34], [4.98, 4.43, 9.68], [1.38, 4.64, 1.45], [6.86, 4.78, 4.21], [2.58, 1.15, 0.8], [2.92, 7.1, 0.82], [7.65, 3.6, 1.44], [0.61, 8.39, 2.33], [0.05, 3.04, 3.97], [3.85, 2.41, 6.13], [1.41, 9.65, 0.18], [8.68, 0.96, 9.5], [0.05, 5.39, 2.52], [2.7, 8.42, 5.93], [7.3, 7.18, 7.3], [3.91, 6.91, 5.83], [3.77, 1.95, 7.87], [3.18, 4.47, 8.92], [4.28, 8.13, 0.7], [5.64, 9.72, 5.89], [7.27, 0.79, 5.98], [5.56, 1.54, 0.82], [4.92, 5.5, 6.44], [3.09, 0.31, 3.65], [8.94, 7.97, 7.2], [0.28, 1.85, 8.44], [3.35, 5.52, 3.28], [7.91, 4.22, 8.26], [6.94, 6.53, 3.8], [0.45, 6.99, 8.34], [7.27, 8.49, 0.93], [5.71, 7.82, 3.41], [0.94, 5.12, 7.99]], "Co": [[9.6, 3.5, 7.36], [8.87, 9.34, 5.57], [1.7, 8.75, 4.05], [0.82, 7.81, 0.36], [2.93, 5.85, 7.25], [3.34, 4.42, 5.37], [5.73, 1.58, 7.16], [9.01, 9.36, 1.03], [4.29, 8.63, 4.71], [3.85, 2.72, 0.02], [4.51, 1.29, 4.66], [8.66, 2.93, 9.6], [9.61, 3.41, 2.03], [2.22, 3.26, 7.11], [4.28, 0.32, 9.61], [6.77, 0.44, 9.44], [2.43, 6.62, 4.68], [2.15, 1.2, 8.65], [8.15, 1.55, 7.65], [5.7, 3.36, 1.64], [3.94, 7.35, 2.59], [1.88, 5.82, 9.56], [0.55, 1.51, 0.71], [7.61, 8.65, 3.0], [1.35, 3.48, 9.44], [2.56, 9.11, 1.72], [4.62, 3.87, 7.61], [7.54, 2.95, 3.51], [3.81, 0.17, 6.83], [3.47, 4.93, 1.34], [5.52, 3.59, 5.11], [5.61, 9.18, 1.78], [7.53, 1.56, 1.55], [8.78, 4.41, 5.12], [1.6, 6.59, 2.29], [6.85, 5.8, 5.86], [4.08, 1.36, 2.21], [7.19, 9.14, 7.37], [3.97, 3.56, 3.29], [4.98, 6.08, 4.35], [6.43, 5.58, 8.29], [5.26, 7.57, 7.0], [0.08, 9.44, 8.42], [1.03, 5.22, 5.99], [8.78, 2.03, 5.39], [8.85, 5.89, 7.29], [7.98, 5.11, 2.69], [2.14, 2.78, 2.02], [6.82, 0.69, 4.11], [6.39, 3.01, 9.1], [4.29, 6.27, 9.2], [6.76, 8.1, 5.14], [8.82, 7.16, 1.85], [7.15, 3.47, 6.67], [2.27, 2.27, 4.47], [1.46, 4.49, 3.67], [8.25, 7.62, 9.17], [5.86, 8.04, 9.25], [0.96, 7.66, 6.47]], "Sc": [[2.75, 8.29, 8.41], [1.26, 0.74, 6.27], [6.08, 6.24, 1.41], [9.15, 5.36, 0.12], [9.75, 0.76, 3.2], [9.36, 6.97, 4.46]]}}, "density": {"method": "The volume that VASP's r²SCAN gave after the learned potential's quench.", "known_error": "Against 31 measured amorphous metals it was 3% high on average, and its root-mean-square error in a change was 9%.", "g_per_cm3": 7.28}}